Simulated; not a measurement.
{"formula": "Sr3AuIn3", "space_group": "C2/m", "property": "Bader charges", "method": {"name": "r²SCAN, with Bader's analysis of the density", "program": "our DFT code", "known_error": "In our tests on over 100 crystals, our DFT code's and VASP's mean charges of an element differed by 0.01 e in the median, and by about 0.3 e at most, in perchlorates, where our DFT code's match a calculation with all the electrons."}, "notes": ["Sites are numbered by element in the order of the structure's list, and are given only where an element's atoms differ by 0.05 e or more.", "A Bader charge is not an oxidation state: in a salt it's usually smaller, and in an alloy it also counts how the atoms share the space.", "Our own script averages the atoms' charges, and gives any maximum of the density on a bond between two like atoms of a non-metal or metalloid to those atoms.", "Electrons between the atoms, as in an electride, count as an atom's unless the density has a maximum there.", "The values leave out spin–orbit coupling."], "structure": {"cell": {"a": 12.518, "b": 4.322, "c": 17.126, "beta": 105.59}, "sites": [["Sr", "4i", 0.0071, 0, 0.3853], ["Sr", "4i", 0.1195, 0, 0.9234], ["Sr", "4i", 0.2327, 0, 0.2369], ["Au", "4i", 0.3015, 0, 0.6283], ["In", "4i", 0.3206, 0, 0.4613], ["In", "4i", 0.3991, 0, 0.9225], ["In", "4i", 0.4872, 0, 0.7712]], "relaxed_in": "r²SCAN", "starting_structure": "a calculated one from the Alexandria database"}, "values": {"mean_charges_e": {"Sr": 1.33, "Au": -1.39, "In": -0.87}, "charges_of_unlike_sites_e": {"Sr1": 1.35, "Sr2": 1.3, "Sr3": 1.34, "In1": -0.25, "In2": -1.27, "In3": -1.08}, "mean_basin_volumes_Å3": {"Sr": 22.5, "Au": 33.6, "In": 40.6}}, "ground_state": {"method": "r²SCAN", "program": "our DFT code", "energy_above_hull_meV_per_atom": 54, "magnetic_order": "none"}, "run_times": {"this_property": ["Our DFT code, r²SCAN single point with Bader charges (14 atoms, 225 k-points): 20 s on 16 vCPUs (AMD EPYC)."]}}